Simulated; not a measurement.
{"formula": "Li2AcRhH8", "space_group": "P-3m1", "property": "electric field gradients and quadrupole couplings", "method": {"name": "r²SCAN", "program": "dft", "known_error": "In our tests on 74 crystals, 83 quadrupole couplings of various elements lay typically 10% from the measured ones, and within 25% four times in five, though small ones can be far off."}, "notes": ["The gradients are for atoms at rest. Vzz is the tensor's principal value of largest size. A coupling is the size of eQVzz/h, for the isotope's tabulated quadrupole moment Q (Stone, IAEA, INDC(NDS)-0833, 2021). A site's number counts its element's sites in the structure's order.", "We haven't compared a gradient at Ac with measurement, so the known error doesn't cover it.", "Our tests had no ²H.", "The values leave out spin–orbit coupling.", "The remaining notes are on the crystal's structure and ground state.", "The gap in r²SCAN is typically 20 to 30% too narrow, by our tests."], "structure": {"cell": {"a": 4.588, "c": 6.521}, "sites": [["Li", "2d", "1/3", "2/3", 0.3968], ["Ac", "1a", 0, 0, 0], ["Rh", "1b", 0, 0, 0.5], ["H", "2d", "1/3", "2/3", 0.0694], ["H", "6i", 0.167, 0.833, 0.6484]], "relaxed_in": "r²SCAN", "starting_structure": "a calculated one from the Alexandria database"}, "values": {"sites": {"Li": {"Vzz_1e21_V_per_m2": 0.033, "asymmetry": 0.0, "Vzz_axis": "along c (towards a neighbouring H)", "isotope": "7Li", "quadrupole_coupling_size_MHz": 0.032, "highest_NQR_line_MHz": 0.016}, "Ac": {"Vzz_1e21_V_per_m2": -27.2, "asymmetry": 0.0}, "Rh": {"Vzz_1e21_V_per_m2": 1.86, "asymmetry": 0.0}, "H1": {"Vzz_1e21_V_per_m2": -0.077, "asymmetry": 0.0, "isotope": "2H", "quadrupole_coupling_size_MHz": 0.0053, "highest_NQR_line_MHz": 0.004}, "H2": {"Vzz_1e21_V_per_m2": 0.98, "asymmetry": 0.26, "isotope": "2H", "quadrupole_coupling_size_MHz": 0.068, "highest_NQR_line_MHz": 0.055}}}, "ground_state": {"method": "r²SCAN", "program": "dft", "energy_above_hull_meV_per_atom": 0, "magnetic_order": "none"}, "run_times": {"this_property": ["r²SCAN single point with electric field gradients (12 atoms, 384 k-points): 17 s on 4 vCPUs (Intel Xeon)."]}}